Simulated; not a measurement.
{"formula": "La4NiTe3", "space_group": "Cmmm", "property": "relaxed structure and formation energy", "method": {"name": "r²SCAN+rVV10", "program": "dft"}, "notes": ["A learned potential took the relaxation's first steps, and DFT finished it. No distortion of lower symmetry was looked for, except any that an order of spins or orbitals brings, so the crystal may be unstable against one.", "The values with spin–orbit coupling rest on a further run, with no atom moved. All the others leave it out.", "The hull is built from a list of measured and predicted phases of these elements, in the same method. Most of those were relaxed by a learned potential and then loosely by DFT, which in a few left the potential's cell as it was.", "In our tests the cohesive energies of 22 transition metals missed by 0.4 eV per atom on average, and a compound carries its elements' errors in proportion.", "The states at the Fermi level are averaged over about 0.1 eV.", "A label such as La1 counts that element's sites, in the structure's order.", "Our list of phases has no other structure of this formula, so none was compared."], "values": {"formation_energy_eV_per_atom": -1.378, "energy_above_hull_meV_per_atom": 66, "cohesive_energy_eV_per_atom": 5.05, "band_gap_eV": 0.0, "states_at_fermi_level_per_eV_per_atom": 0.68, "unenhanced_sommerfeld_coefficient_mJ_per_K2_per_mol_of_atoms": 1.6, "density_g_per_cm3": 6.46, "volume_Å3_per_atom": 32.06, "magnetic_order": "none", "formation_energy_with_spin_orbit_eV_per_atom": -1.375, "band_gap_with_spin_orbit_eV": 0.0, "states_at_fermi_level_with_spin_orbit_per_eV_per_atom": 0.67, "dimensions_of_bonding": 3, "is_polar": false, "nearest_neighbours_Å": {"La–Ni": 2.9, "La–Te": 3.16}, "neighbours": {"La1": "2 Ni at 2.90 Å (96° apart), 4 Te (2 at 3.24 and 2 at 3.44 Å) and 1 La at 3.86 Å", "La2": "1 Ni at 3.15 Å and 5 Te (4 at 3.16 and 1 at 3.29 Å)", "Ni": "6 La (4 at 2.90 and 2 at 3.15 Å) [octahedron, angles 84 to 96°]", "Te1": "6 La (2 at 3.29 and 4 at 3.44 Å)", "Te2": "6 La (4 at 3.16 and 2 at 3.24 Å)"}, "lowest_mixture_of_other_formulas": [{"formula": "LaTe", "space_group": "Fm-3m", "share_of_atoms": 0.75, "formation_energy_eV_per_atom": -1.842, "structure_is_from": "the Materials Project"}, {"formula": "LaNi", "space_group": "Cmcm", "share_of_atoms": 0.25, "formation_energy_eV_per_atom": -0.251, "structure_is_from": "the Materials Project"}], "energy_above_that_mixture_meV_per_atom": 66}, "structure": {"cell": {"a": 9.208, "b": 12.888, "c": 4.322}, "sites": [["La", "4g", 0.2902, 0, 0], ["La", "4j", 0, 0.2556, 0.5], ["Ni", "2c", 0.5, 0, 0.5], ["Te", "2d", 0, 0, 0.5], ["Te", "4e", 0.25, 0.25, 0]], "relaxed_in": "r²SCAN+rVV10", "before_relaxation": {"source": "a guess, made by putting other elements into a known structure and scaling its cell", "space_group": "Cmmm", "cell": {"a": 9.165, "b": 12.851, "c": 4.378}, "sites": [["La", "4g", 0.2817, 0, 0], ["La", "4j", 0, 0.2556, 0.5], ["Ni", "2c", 0.5, 0, 0.5], ["Te", "2d", 0, 0, 0.5], ["Te", "4e", 0.25, 0.25, 0]]}}, "notes_on_the_results": {"notes": ["Through its 4 Te, La1 shares edges with 5 La, and corners with 10 La (La–Te–La 78 to 180°). Through its 5 Te, La2 shares edges with 8 La, and corners with 9 La (La–Te–La 84 to 180°). That count leaves out Ni.", "The formation energy is relative to double hcp La, ferromagnetic fcc Ni and trigonal Te.", "No lower state came from starting with parallel or opposed spins."], "on_the_method": {"known_error": "On compounds with a large volume per atom in our tests, it missed measured formation enthalpies by 0.06 eV per atom and volumes by 1.7% on average. Its competing phases and elements may have used any of our builds. Put on one zero, their energies agreed within 0.13 meV per atom in nine of ten, but about one magnetic run in fifty ended in another state."}}, "run_times": {"relaxation_and_ground_state": ["The learned potential PET-OMat, first guess at the structure, which DFT may not use (8 atoms): 10 s on 4 vCPUs (AMD EPYC).", "r²SCAN+rVV10 single point, 8 runs (8 atoms): from 13 s (120 k-points, light settings) to 34 s (120 k-points, spin-polarised, light settings) on 4 vCPUs (AMD EPYC), summing to 2.9 min.", "r²SCAN+rVV10 single point, 4 runs (spin-polarised, light settings): from 24 s to 54 s (both of those: 16 atoms, 64 k-points) on 16 vCPUs (AMD EPYC), summing to 2.6 min.", "r²SCAN+rVV10 relaxation (8 atoms, 144 k-points, 5 steps): 11 s on 16 vCPUs (AMD EPYC).", "r²SCAN+rVV10 single point with band energies (8 atoms, 180 k-points, bands at 166 k-points): 12 s on 16 vCPUs (AMD EPYC).", "r²SCAN+rVV10 single point with density of states (8 atoms, 105 k-points, 840-point k-mesh for the density of states): 12 s on 16 vCPUs (AMD EPYC).", "r²SCAN+rVV10+SOC single point with density of states (8 atoms, 105 k-points, 840-point k-mesh for the density of states): 40 s on 16 vCPUs (AMD EPYC).", "Together these used 74 vCPU-minutes."]}}